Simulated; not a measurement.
{"formula": "In2VO5", "space_group": "Pna2_1", "property": "surface energy and band edges", "of": {"face": "(1 1 0)", "terminations": ["VO2, with InO at 0.26 Å beneath it as cut", "VO2, with InO at 0.26 Å beneath it as cut"]}, "method": {"name": "r²SCAN+U (U = 1 eV on V) on a slab", "program": "dft"}, "notes": ["The cut breaks 10.5 V–O (2.02 to 2.25 Å) and 7.0 In–O (2.16 to 2.22 Å) bonds per nm², for the two new faces together.", "The slab's two sides end in the same planes, but their atoms may lie differently, so its energy and stress are their means, and any pair of numbers has one for each.", "In the slab, the orbitals that have a U started from the crystal's own filling. The free atoms were slightly shaken. The outer ions' other fillings weren't searched, and one may lie lower.", "The slab is bare and stoichiometric. A learned potential (PET-OMat) chose its cut and starting positions, from which r²SCAN+U relaxed it.", "The remaining notes are on the crystal's structure and ground state.", "r²SCAN+U can choose the wrong magnetic order, or give one to a crystal that really has none.", "A U can give moments to a compound with one d electron that really has none, as it does the metal SrVO₃, and VO₂, whose ions really pair.", "With a U, an order of the d orbitals can distort a crystal far more than it really does."], "caution": "Some of these results are doubtful; see the notes after them.", "values": {"mean_surface_energy_J_per_m2": null, "ionisation_energy_eV": null, "electron_affinity_eV": null}, "structure": {"cell": {"a": 7.264, "b": 14.917, "c": 3.458}, "sites": [["In", "4a", 0.1, 0.0836, 0], ["In", "4a", 0.1711, 0.7398, 0.0025], ["V", "4a", 0.1078, 0.423, 0.9766], ["O", "4a", 0.0621, 0.1758, 0.5017], ["O", "4a", 0.0686, 0.4531, 0.4974], ["O", "4a", 0.1269, 0.6499, 0.4985], ["O", "4a", 0.1554, 0.9944, 0.4991], ["O", "4a", 0.2395, 0.3224, 0.0089]], "relaxed_in": "r²SCAN+U (U = 1 eV on V)", "starting_structure": "a measured one from the Crystallography Open Database", "slab": {"atoms": 64, "thickness_A": 13.1, "surface_cell": {"a": 3.46, "b": 16.59, "gamma": 90.0}}}, "ground_state": {"method": "r²SCAN+U", "program": "dft", "energy_above_hull_meV_per_atom": 0, "magnetic_order": "ferromagnetic", "kind_of_order_is_decided_in_this_method": false}, "notes_on_the_results": {"notes": ["The slab, or the cell that it's set against, may not have kept the crystal's state of spins and orbitals, since the slab has under a quarter of that cell's gap. So its figures are unreliable, and none is given as a value.", "The remaining notes are on the crystal's structure and ground state.", "The crystal's relaxation began in space group Pnma with 32 atoms in the primitive cell, and didn't keep that symmetry.", "The magnetic order is undecided, since the lowest states are too close to rank with confidence.", "The gap depends on the order: in r²SCAN+U and on the same k-points, another state, with opposed spins and no net moment, has a gap that is 0.10 eV wider."], "on_the_method": {"known_error": "None applies, since it gives no value."}}, "run_times": {"this_property": ["The learned potential PET-OMat, first guess at the structure, which DFT may not use (32 atoms): 8 s on 4 vCPUs (AMD EPYC).", "The learned potential PET-OMat, screening and relaxations of candidate slabs, 4 runs: from 71 s (at most 96 atoms, 1 face) to 9.9 min (at most 200 atoms, 7 faces) on 16 vCPUs (AMD EPYC), summing to 17 min.", "r²SCAN+U relaxation in a fixed cell, 6 runs (spin-polarised): from 12 min (32 atoms, 90 k-points, 8 steps) to 80 min (64 atoms, 14 k-points, cell with vacuum, 19 steps) on 16 vCPUs (AMD EPYC), summing to 3.1 h.", "r²SCAN+U relaxation in a fixed cell, 4 runs (spin-polarised, cell with vacuum): from 25 min (64 atoms, 33 k-points, 4 steps) to 2.9 h (64 atoms, 14 k-points, 11 steps) on 32 vCPUs (AMD EPYC), summing to 4.9 h.", "r²SCAN+U single point, 8 runs (spin-polarised): from 61 s (32 atoms, 90 k-points) to 7.8 min (64 atoms, 10 k-points, cell with vacuum) on 16 vCPUs (AMD EPYC), summing to 31 min.", "r²SCAN+U single point, 4 runs (spin-polarised): from 4.0 min (32 atoms, 640 k-points) to 20 min (64 atoms, 64 k-points, cell with vacuum) on 32 vCPUs (AMD EPYC), summing to 44 min.", "r²SCAN+U single point with band energies, 2 runs (96 atoms, 18 k-points, bands at 29 k-points, spin-polarised, cell with vacuum): 21 to 37 min each on 32 vCPUs (Intel Xeon).", "r²SCAN+U single point with band energies (32 atoms, 24 k-points, bands at 1 k-point, spin-polarised): 80 s on 4 vCPUs (AMD EPYC).", "r²SCAN+U single point with band energies (32 atoms, 72 k-points, bands at 1 k-point, spin-polarised): 55 s on 16 vCPUs (AMD EPYC).", "HSE06 single point with band energies (32 atoms, 24 k-points, bands at 6 k-points, spin-polarised): 11 min on 16 vCPUs (AMD EPYC).", "HSE06 single point, unfinished, 2 runs (64 atoms, 10 k-points, spin-polarised, cell with vacuum): 20 h each on 16 vCPUs (AMD EPYC).", "r²SCAN+U relaxation in a fixed cell, with its SCF unconverged (64 atoms, 14 k-points, spin-polarised, cell with vacuum, 2 steps): 31 min on 16 vCPUs (AMD EPYC).", "Together these used 925 vCPU-hours.", "These runs were for 4 cuts of its faces together."]}}